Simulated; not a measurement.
{"formula": "Cu4Au4Al3", "space_group": "I4/mmm", "property": "Bader charges", "method": {"name": "r²SCAN, with Bader's analysis of the density", "program": "our DFT code", "known_error": "In our tests on over 100 crystals, our DFT code's and VASP's mean charges of an element differed by 0.01 e in the median, and by about 0.3 e at most, in perchlorates, where our DFT code's match a calculation with all the electrons."}, "notes": ["Sites are numbered by element in the order of the structure's list, and are given only where an element's atoms differ by 0.05 e or more.", "A Bader charge is not an oxidation state: in a salt it's usually smaller, and in an alloy it also counts how the atoms share the space.", "Our own script averages the atoms' charges, and gives any maximum of the density on a bond between two like atoms of a non-metal or metalloid to those atoms.", "Electrons between the atoms, as in an electride, count as an atom's unless the density has a maximum there.", "The values leave out spin–orbit coupling."], "values": {"mean_charges_e": {"Cu": -0.05, "Au": -1.38, "Al": 1.91}, "charges_of_unlike_sites_e": {"Cu1": -0.27, "Cu2": 0.16, "Au1": -1.35, "Au2": -1.41, "Al1": 1.98, "Al2": 1.88}, "mean_basin_volumes_Å3": {"Cu": 12.7, "Au": 22.1, "Al": 6.4}}, "structure": {"cell": {"a": 3.217, "c": 30.595}, "sites": [["Cu", "4e", 0, 0, 0.0942], ["Cu", "4e", 0, 0, 0.2688], ["Au", "4e", 0, 0, 0.1817], ["Au", "4e", 0, 0, 0.4525], ["Al", "2a", 0, 0, 0], ["Al", "4e", 0, 0, 0.3636]], "relaxed_in": "r²SCAN", "starting_structure": "a calculated one from the Alexandria database"}, "ground_state": {"method": "r²SCAN", "program": "our DFT code", "energy_above_hull_meV_per_atom": 31, "magnetic_order": "none"}, "notes_on_the_results": {"notes": ["The remaining notes are on the crystal's structure and ground state.", "The crystal's relaxation began in space group Immm with 11 atoms in the primitive cell, and ended within 0.03 Å of the higher symmetry of space group I4/mmm."]}, "run_times": {"this_property": ["Our DFT code, r²SCAN single point with Bader charges (11 atoms, 576 k-points): 50 s on 4 vCPUs (AMD EPYC)."]}}